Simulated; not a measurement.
{"formula": "Ta14NbAl", "space_group": "Cmmm", "property": "orbital make-up of the electronic states", "method": {"name": "r²SCAN, with Löwdin's projections of the states", "program": "our DFT code", "known_error": "In our tests on 61 crystals, our DFT code and VASP agreed within 0.05 eV on a centre and 1 point on a share nine times in ten, but another choice of orbitals often changes a share by 10 to 60% of itself, and typically moves a centre by 0.1 eV, or by 0.3 for an early metal's d and 0.7 for a metal's p."}, "notes": ["Our DFT code projects the states on free atoms' orbitals, made orthogonal by Löwdin's method, and our own script averages over energy, so counts and shares are approximate.", "A shell's centre is the mean energy of the middle 80% of its filled states, over all its element's atoms, and its marks are the means around their 10% and 90% points. Its count includes its share of the bonds, so a formally empty shell has one too.", "Energies are from the Fermi level, and states are counted down to −17 eV. A shell may have gaps between its marks, so its centre is a mean and needn't be a level. Weight in a distant band can pull a mark far out, and the centre too.", "Densities of states are of both spins, and are converged to about 5%, except beside narrow peaks and in dips. Those at the Fermi level are averaged over about 0.1 eV, so beside a steep edge they take in its tail.", "The rest of the states lies in shells that aren't named, such as most elements' outer s, or in no orbital, as between the atoms. Most metals' empty p shells aren't projected on, so their neighbours' counts and shares take in part of that weight.", "These states are calculated without spin–orbit coupling, which would split Ta 5d."], "structure": {"cell": {"a": 6.561, "b": 9.358, "c": 9.318}, "sites": [["Ta", "2a", 0, 0, 0], ["Ta", "2b", 0.5, 0, 0], ["Ta", "4e", 0.25, 0.25, 0], ["Ta", "4f", 0.25, 0.25, 0.5], ["Ta", "8n", 0, 0.2462, 0.2494], ["Ta", "8o", 0.257, 0, 0.2519], ["Nb", "2c", 0.5, 0, 0.5], ["Al", "2d", 0, 0, 0.5]], "relaxed_in": "r²SCAN", "starting_structure": "a calculated one from the Alexandria database"}, "values": {"filled_shells": {"Ta 5d": {"electrons_per_atom": 4.0, "centre_eV": -1.78, "lower_mark_eV": -3.9, "upper_mark_eV": -0.4}, "Nb 4d": {"electrons_per_atom": 4.4, "centre_eV": -1.7, "lower_mark_eV": -3.9, "upper_mark_eV": -0.4}, "Al 3p": {"electrons_per_atom": 2.5, "centre_eV": -2.77, "lower_mark_eV": -5.3, "upper_mark_eV": -0.6}}, "states_at_the_fermi_level_per_eV_per_atom": 1.1, "mean_states_per_eV_per_atom_in_ranges_from_the_fermi_level": {"−1.5 to 0 eV": 1.4, "−0.3 to 0 eV": 1.24, "0 to 0.3 eV": 1.06, "0 to 1.5 eV": 0.61}, "shares_at_the_fermi_level_percent": {"Ta 5d": 78, "Nb 4d": 5, "Al 3p": 2, "the rest": 15}, "states_at_the_fermi_level_per_eV_per_atom_of_its_element": {"Ta 5d": 0.99, "Nb 4d": 0.83, "Al 3p": 0.32}}, "ground_state": {"method": "r²SCAN", "program": "our DFT code", "energy_above_hull_meV_per_atom": 39, "magnetic_order": "none"}, "notes_on_the_results": {"notes": ["Within 1.5 eV of the Fermi level the density of states, per eV and atom and averaged over about 0.1 eV, is highest (1.56) at −1.25 eV. It stays above half of that from −1.93 to +0.33 eV, which reaches beyond those 1.5 eV. Within 1.5 eV of the Fermi level it is lowest (0.43) at +1.05 eV."]}, "run_times": {"this_property": ["Our DFT code, r²SCAN single point with density of states (16 atoms, 196 k-points, 1,008-point k-mesh for the density of states): 39 s on 16 vCPUs (AMD EPYC)."]}}